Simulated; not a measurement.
{"series": "F in place of O, in a stack of monoclinic HfO₂(010) between TiN(001) electrodes with 7.5 more O per nm², by its depth", "what_changes": "its depth", "about": "These values are gathered from the members' own records, and the series may have further members that aren't given here. A pair of members is compared in the methods that have both. The methods disagree on it if two put it in opposite orders, each by more than any stated margin, and it's otherwise too close to tell if one is within that margin. Signs are counted likewise. A percentage is null where the mean size is within the margin. Agreement between methods doesn't show that they're right.", "quantities": [{"quantity": "the formation energy at the electrode's Fermi level, with atoms from their elements, in eV"}, {"quantity": "the shift of the electron barrier at the nearer interface, in eV", "methods_and_checks": ["Plane-wave PAW DFT, with waves that fade out about a cutoff of 510 eV and end at 561, a shifted 2×2×1 k-mesh and 0.2 eV of Gaussian smearing, extrapolated to none. The meta-GGA r²SCAN relaxed all the atoms, and so did the screened hybrid HSE06 for a defect that was put over 3.5 Å into the oxide. The other values, with the meta-GGA LAK's and the GGA PBEsol's, are single points on r²SCAN's structures. Each functional's last run had a search for lower electronic states, and a free spin unless a note says otherwise. A hybrid gives the oxide the widest gap of these, and is the least suited to the metal. Against 10 measured barriers for electrons, in stacks with stoichiometric interfaces, HSE06 was 1.34 eV off on average (42% of their size), mostly too low. That failed our check, as it did no better between like cases than predicting no change. Against 8 measured barriers for electrons, in stacks with oxidised interfaces, HSE06 was 0.80 eV off on average (25% of their size), mostly too low. That failed our check, as it did no better between like cases than predicting no change. A defect's shift of the barrier had the measured sign in 9 of 9 cases in HSE06, as a median over sites, though 7 of those medians were under 0.1 eV. No formation energy or size of a shift was checked. The cell is neutral, so any charge on the defect comes from the electrodes, whose Fermi level sets it. Every value is for this cell's 9.4 × 10¹³ defects per cm², with no correction to a lone defect. Inside the oxide that density favours smaller charges, lowers a positive defect's levels and raises a negative one's. No value has vibrations or temperature."], "members": [{"member": "1.6 Å from the electrode's outer plane at interface 1, where O289 had one Hf and one Ti", "HSE06": -0.09, "LAK": -0.08, "r²SCAN": -0.08, "PBEsol": -0.07}, {"member": "4.5 Å from the electrode's outer plane at interface 1, in the monoclinic HfO₂, where O146 had three Hf", "note": "In HSE06 and r²SCAN the bonding also changed over 5 Å from the defect (N99–Ti103 and N100–Ti103), which is particular to this model, and the bands' shifts include that dipole. ", "HSE06": -0.3, "LAK": -0.31, "r²SCAN": -0.3}], "agreement": {"margin": 0.02, "all methods": {"on_each_member's_sign": {"agree": 2, "disagree": 0}, "on_each_pair's_order": {"agree": 1, "disagree": 0}}, "LAK against HSE06": {"on_each_member's_sign": {"agree": 2, "disagree": 0}, "on_each_pair's_order": {"agree": 1, "disagree": 0}, "mean_difference": 0.0, "mean_absolute_difference_as_percent_of_the_mean_size": 5.1, "mean_absolute_difference_in_changes_between_members_as_percent_of_their_mean_size": 9.5}, "r²SCAN against HSE06": {"on_each_member's_sign": {"agree": 2, "disagree": 0}, "on_each_pair's_order": {"agree": 1, "disagree": 0}, "mean_difference": 0.005, "mean_absolute_difference_as_percent_of_the_mean_size": 2.6, "mean_absolute_difference_in_changes_between_members_as_percent_of_their_mean_size": 4.8}}}]}